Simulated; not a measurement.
{"material": "amorphous SiO₂/largely crystalline HfO₂ with an oxide layer of 75% Sc and 25% Gd", "family": "dipole layers between amorphous silica and largely crystalline hafnia", "design": {"dopant": "Sc", "codopant": "Gd", "share": 25}, "added_cations_1e14_per_cm2": {"Gd": 1.81, "Sc": 5.44}, "method": "Learned potentials made this structure. NEP89 quenched the two films, and PET-MAD relaxed them, and then, with every mass set to 25 u, melted the middle of the stack at 5000 K, held it at 3200 K for 4.5 ps, cooled it to 1400 K in 9 ps and then to 100 K, and relaxed it. r²SCAN in VASP at 420 eV (PAW, Γ point, dipole correction) then relaxed it for up to 12 steps, towards 0.12 eV/Å. Atoms tagged 0 stayed where the potentials put them, and those tagged 2 moved as one body. A threshold shift is the vacuum step of a blank, which is the same stack with a layer of HfO₂, less this stack's. The learned potential is poor for open 4f shells, so it melted Y in place of Gd, and only the DFT relaxation tells the two apart. There Gd is trivalent, with its 4f electrons held in the core, so their levels are left out of the gap. Our DFT code has no PAW file of Eu, Gd or Yb with 4f in the core, so VASP calculated these cells. The undoped ones are our DFT code's.", "check_against_measurements": "This method missed its check: for six elements, differences between mean shifts were 0.32 V off, where 0.25 was allowed and predicting no change gives 0.44. That supports a large change's direction, and not its size. The other quantities are unchecked. Measured with Gd alone, in other stacks: about −0.35 V from a cap of unknown dose, though +0.11 V without the gate's silicon overlayer (Caraveo-Frescas et al., Applied Physics Letters, 2012). Measured with Sc alone, in other stacks: −0.05 V for a whole film of its oxide, with fixed charge taken out (Adachi et al., ECS Transactions 11(4), 157, 2007).", "limits": "There is no silicon channel, gate metal or fixed charge, and the layer was put at the interface by hand. The potentials have no explicit long-range electrostatics. PET-MAD's energies favour large dipoles more than r²SCAN's do, so it probably exaggerates differences between layers. The slab's free faces can set its gap. The melt's height is fixed by an assumed volume for each oxide, which the added thickness mostly repeats.", "note": "This is one small glass. Its step scatters from glass to glass by 0.6 to 1.2 V, depending on the layer, so only the mean of many is a prediction. A state's shares are of its weight inside VASP's PAW spheres, and another division would give other shares.", "zero_of_the_shifts": "The blank only adds HfO₂ to HfO₂, which should shift nothing, yet its vacuum step lies 0.26 ± 0.05 V from that of the stack with no layer, for an unknown cause. So the zero of these shifts is unsure by about that much, and those from the blank were mostly more negative than the measured ones.", "threshold_shift_of_all_cells_V": {"mean": -0.302, "standard_error": 0.073, "cells": 128, "mean_from_the_stack_with_no_layer": -0.037}, "r2SCAN": {"vacuum_step_hafnia_less_silica_eV": -1.655, "slab_gap_eV": 3.875, "highest_filled_state_shares": {"Si": 0.0, "O": 0.87, "Hf": 0.0, "Sc": 0.12, "Gd": 0.01}, "lowest_empty_state_shares": {"Si": 0.0, "O": 0.1, "Hf": 0.26, "Sc": 0.61, "Gd": 0.02}, "threshold_shift_V": 0.259, "largest_force_left_eV_per_angstrom": 0.573, "dopants": {"Gd": {"effective_coordination_number": 4.29, "oxygen_bond_angstrom": 2.247, "share_of_its_oxygens_on_Si": 0.5, "share_of_its_oxygens_on_Hf": 0.4}, "Sc": {"effective_coordination_number": 4.49, "oxygen_bond_angstrom": 2.065, "share_of_its_oxygens_on_Si": 0.36, "share_of_its_oxygens_on_Hf": 0.55}}, "Si_O_Si_bridges": 40, "oxygens_on_one_Si": 16, "O_O_bonds": 0}, "structure_from_the_learned_potentials": {"cell_angstrom": [10.5, 10.5, 29.0], "elements": "Si O O Si O O O O O O O O O O Si O O O O Si O Si O Si O O O Si O O Si O Si Si O O O O O Si O O Si Si Si Si Si O O O O O O Si Si O O O Si Si Si Si O O O O O O Si Si O O O O Hf O O Hf Hf O O Hf O O O O O Hf Hf O O Hf Hf O O Hf O O O O O Hf O O O Hf Hf Hf O O Hf O O O Hf O O O O O O O O Hf O Hf Hf Hf Hf O O O O O O O O Hf Hf Hf Hf O O O Sc Sc O O O O O O O Gd Gd Sc Sc O O Sc O O O Sc", "tags": "10011111001101001000000010101101100110010001010000011001001111001111100122122122222111111222112121112121222112121222112211221121211122121222111111111111111111111111", "positions_angstrom": [[5.449, 5.15, 10.054], [6.033, 1.217, 6.489], [3.886, 8.082, 8.805], [6.188, 6.45, 12.596], [3.957, 9.845, 13.106], [0.724, 9.245, 11.959], [10.172, 0.385, 10.117], [6.289, 3.729, 10.297], [4.447, 2.524, 8.215], [1.002, 2.716, 5.452], [5.057, 2.534, 16.049], [7.718, 1.858, 11.211], [8.086, 0.843, 8.174], [1.321, 7.84, 9.835], [3.244, 1.565, 8.745], [6.092, 9.52, 8.021], [0.324, 4.643, 12.84], [9.304, 9.105, 8.223], [6.905, 5.936, 6.217], [1.547, 9.244, 6.056], [5.449, 5.414, 8.468], [9.769, 4.477, 8.684], [0.288, 3.91, 7.584], [2.596, 6.413, 6.179], [6.48, 10.351, 12.564], [10.462, 9.365, 5.776], [7.842, 9.89, 10.355], [6.982, 0.121, 7.191], [7.599, 6.321, 13.283], [4.036, 4.785, 10.76], [2.14, 1.703, 6.067], [0.4, 6.668, 16.191], [7.917, 4.901, 16.878], [4.805, 9.402, 8.992], [7.857, 9.764, 6.123], [8.76, 3.316, 9.243], [10.12, 6.815, 11.737], [8.753, 5.523, 7.994], [1.642, 5.239, 5.581], [5.706, 1.009, 16.326], [5.622, 3.816, 6.316], [9.032, 7.354, 6.16], [8.516, 5.862, 6.43], [7.739, 0.312, 11.7], [4.952, 2.414, 6.665], [0.03, 0.208, 11.754], [9.152, 8.893, 6.588], [4.192, 6.049, 6.159], [2.104, 0.169, 5.515], [2.278, 7.878, 5.474], [9.487, 4.816, 5.569], [3.021, 1.858, 10.281], [0.787, 1.419, 12.446], [5.515, 5.344, 6.832], [2.284, 7.912, 8.556], [5.067, 9.467, 10.597], [2.138, 6.531, 7.734], [2.01, 1.713, 7.703], [8.917, 10.339, 9.21], [0.995, 7.749, 11.414], [10.051, 5.17, 11.497], [7.854, 3.317, 10.581], [3.814, 0.082, 8.583], [1.738, 9.137, 7.659], [0.119, 4.972, 9.988], [9.087, 0.124, 12.558], [6.202, 6.265, 10.95], [5.081, 5.437, 13.292], [5.21, 9.396, 12.212], [0.465, 4.179, 5.994], [3.65, 2.209, 5.717], [5.538, 7.924, 12.811], [7.381, 10.24, 23.482], [2.134, 3.229, 23.499], [7.544, 8.39, 19.421], [2.134, 10.234, 23.487], [4.577, 6.726, 23.548], [2.421, 8.622, 19.454], [6.006, 3.23, 22.008], [9.821, 3.233, 23.545], [7.381, 3.237, 23.475], [0.761, 10.235, 22.015], [9.823, 6.737, 23.539], [1.078, 6.675, 19.774], [2.089, 7.707, 14.777], [1.001, 10.249, 19.933], [8.746, 10.189, 19.464], [5.212, 6.816, 17.956], [10.218, 6.629, 18.204], [2.133, 6.737, 23.498], [4.577, 3.224, 23.543], [0.763, 3.236, 22.024], [3.51, 9.178, 14.935], [9.778, 0.005, 16.223], [10.146, 4.984, 21.73], [2.487, 1.382, 19.511], [2.17, 8.482, 21.535], [3.519, 10.236, 19.252], [6.29, 10.186, 19.944], [2.215, 6.998, 12.103], [7.418, 8.484, 21.53], [0.569, 8.756, 15.723], [10.144, 8.486, 21.724], [1.375, 4.969, 17.776], [2.173, 4.987, 21.542], [8.676, 8.485, 23.112], [3.425, 1.477, 23.121], [7.368, 1.257, 19.47], [3.611, 3.059, 19.222], [7.419, 4.992, 21.526], [0.212, 3.235, 17.874], [4.576, 10.227, 23.546], [6.655, 8.278, 17.528], [9.822, 10.235, 23.538], [8.672, 1.484, 23.109], [7.416, 1.485, 21.524], [9.368, 8.4, 14.678], [8.855, 6.96, 19.538], [10.145, 1.488, 21.725], [4.89, 1.478, 21.724], [1.905, 10.199, 15.268], [7.768, 3.537, 16.034], [4.895, 4.981, 21.733], [3.425, 8.476, 23.121], [6.033, 1.402, 17.9], [5.281, 3.405, 18.093], [8.673, 4.984, 23.113], [10.277, 10.368, 18.232], [6.007, 10.23, 22.013], [4.006, 5.032, 17.765], [6.334, 3.067, 19.771], [1.272, 8.768, 17.782], [2.169, 1.489, 21.536], [4.893, 8.478, 21.73], [9.07, 1.859, 18.091], [7.383, 6.736, 23.492], [2.771, 4.78, 14.747], [0.764, 6.735, 22.021], [6.012, 6.731, 22.018], [3.428, 4.978, 23.126], [2.561, 5.036, 19.388], [6.054, 7.041, 19.806], [9.36, 8.488, 17.523], [1.062, 3.32, 19.808], [2.478, 6.145, 16.084], [4.785, 3.566, 14.231], [4.669, 10.355, 16.068], [8.589, 4.427, 11.536], [3.52, 6.96, 19.2], [7.17, 0.519, 15.757], [3.127, 3.322, 12.838], [1.231, 1.424, 17.949], [4.076, 7.51, 16.395], [1.259, 2.888, 13.866], [9.431, 6.299, 14.282], [8.799, 1.796, 15.988], [3.1, 5.402, 12.683], [5.549, 2.518, 12.934], [8.189, 6.259, 16.084], [4.367, 2.786, 11.364], [6.483, 5.088, 17.675], [9.228, 4.74, 17.909], [0.055, 2.901, 15.844], [8.024, 8.956, 16.084]]}, "structure_after_r2SCAN": {"cell_angstrom": [10.5, 10.5, 29.0], "elements": "Si O O Si O O O O O O O O O O Si O O O O Si O Si O Si O O O Si O O Si O Si Si O O O O O Si O O Si Si Si Si Si O O O O O O Si Si O O O Si Si Si Si O O O O O O Si Si O O O O Hf O O Hf Hf O O Hf O O O O O Hf Hf O O Hf Hf O O Hf O O O O O Hf O O O Hf Hf Hf O O Hf O O O Hf O O O O O O O O Hf O Hf Hf Hf Hf O O O O O O O O Hf Hf Hf Hf O O O Sc Sc O O O O O O O Gd Gd Sc Sc O O Sc O O O Sc", "tags": "10011111001101001000000010101101100110010001010000011001001111001111100122122122222111111222112121112121222112121222112211221121211122121222111111111111111111111111", "positions_angstrom": [[5.363, 5.227, 10.062], [6.033, 1.217, 6.489], [3.886, 8.082, 8.805], [5.928, 6.686, 12.517], [3.941, 10.24, 12.966], [0.676, 9.332, 11.885], [10.217, 0.463, 10.0], [6.398, 3.986, 10.412], [4.447, 2.524, 8.215], [1.002, 2.716, 5.452], [4.517, 2.969, 15.916], [7.632, 1.912, 11.106], [8.086, 0.843, 8.174], [1.337, 7.847, 9.845], [3.244, 1.565, 8.745], [6.092, 9.52, 8.021], [0.829, 4.526, 12.476], [9.304, 9.105, 8.223], [6.905, 5.936, 6.217], [1.547, 9.244, 6.056], [5.449, 5.414, 8.468], [9.769, 4.477, 8.684], [0.288, 3.91, 7.584], [2.596, 6.413, 6.179], [6.54, 10.475, 12.564], [10.462, 9.365, 5.776], [7.928, 9.906, 10.388], [6.982, 0.121, 7.191], [7.389, 6.416, 13.069], [3.988, 4.7, 10.751], [2.14, 1.703, 6.067], [-0.009, 7.315, 15.958], [7.39, 5.476, 16.523], [4.805, 9.402, 8.992], [7.857, 9.764, 6.123], [8.794, 3.354, 9.319], [10.234, 6.806, 11.814], [8.753, 5.523, 7.994], [1.642, 5.239, 5.581], [5.214, 1.465, 16.201], [5.622, 3.816, 6.316], [9.032, 7.354, 6.16], [8.516, 5.862, 6.43], [7.792, 0.413, 11.664], [4.952, 2.414, 6.665], [0.099, 0.339, 11.614], [9.152, 8.893, 6.588], [4.192, 6.049, 6.159], [2.104, 0.169, 5.515], [2.278, 7.878, 5.474], [9.487, 4.816, 5.569], [3.121, 1.865, 10.303], [0.948, 1.536, 12.195], [5.515, 5.344, 6.832], [2.284, 7.912, 8.556], [5.115, 9.554, 10.582], [2.138, 6.531, 7.734], [2.01, 1.713, 7.703], [8.94, 10.356, 9.183], [1.063, 7.828, 11.431], [10.253, 5.149, 11.45], [7.901, 3.424, 10.663], [3.814, 0.082, 8.583], [1.738, 9.137, 7.659], [0.145, 5.105, 9.891], [9.183, 0.392, 12.479], [5.861, 6.534, 10.883], [4.848, 5.712, 13.248], [5.205, 9.61, 12.188], [0.465, 4.179, 5.994], [3.65, 2.209, 5.717], [5.432, 8.185, 12.906], [6.895, 10.87, 23.135], [1.647, 3.859, 23.153], [7.05, 9.02, 19.107], [1.647, 10.863, 23.141], [4.09, 7.356, 23.202], [1.918, 9.277, 19.1], [5.519, 3.859, 21.661], [9.334, 3.863, 23.199], [6.894, 3.866, 23.129], [0.274, 10.864, 21.669], [9.336, 7.366, 23.193], [0.557, 7.306, 19.399], [1.658, 8.33, 14.543], [0.49, 10.885, 19.587], [8.274, 10.781, 19.088], [4.743, 7.394, 17.664], [9.657, 7.155, 17.862], [1.646, 7.366, 23.151], [4.09, 3.854, 23.197], [0.276, 3.865, 21.678], [3.162, 9.651, 14.694], [9.358, 0.612, 15.829], [9.659, 5.614, 21.383], [1.983, 2.01, 19.186], [1.683, 9.111, 21.189], [3.025, 10.875, 18.967], [5.845, 10.803, 19.628], [2.319, 7.179, 12.14], [6.931, 9.113, 21.184], [0.16, 9.391, 15.4], [9.658, 9.115, 21.377], [0.867, 5.528, 17.466], [1.686, 5.616, 21.196], [8.189, 9.114, 22.766], [2.939, 2.106, 22.774], [6.952, 1.864, 19.166], [3.115, 3.663, 18.949], [6.933, 5.621, 21.18], [-0.273, 3.804, 17.502], [4.09, 10.856, 23.199], [6.215, 8.832, 17.224], [9.336, 10.864, 23.192], [8.186, 2.114, 22.763], [6.93, 2.114, 21.177], [8.956, 8.891, 14.389], [8.322, 7.555, 19.178], [9.658, 2.117, 21.379], [4.403, 2.107, 21.378], [1.57, 10.861, 14.863], [7.15, 4.156, 15.588], [4.408, 5.61, 21.386], [2.938, 9.106, 22.775], [5.574, 1.973, 17.715], [4.776, 3.968, 17.842], [8.186, 5.614, 22.766], [9.809, 10.994, 17.861], [5.52, 10.86, 21.667], [3.525, 5.634, 17.548], [5.878, 3.691, 19.464], [0.896, 9.562, 17.382], [1.683, 2.118, 21.189], [4.406, 9.108, 21.384], [8.593, 2.436, 17.711], [6.896, 7.365, 23.145], [2.357, 5.282, 14.637], [0.277, 7.364, 21.674], [5.525, 7.36, 21.672], [2.942, 5.607, 22.779], [2.043, 5.661, 19.063], [5.554, 7.662, 19.492], [8.974, 9.096, 17.192], [0.555, 3.904, 19.478], [2.061, 6.676, 15.84], [5.134, 3.928, 14.171], [4.17, 10.813, 15.97], [8.81, 4.376, 11.672], [2.996, 7.62, 18.812], [6.677, 1.021, 15.598], [3.332, 3.319, 13.124], [0.781, 2.04, 17.582], [3.71, 8.048, 16.047], [1.37, 2.655, 13.929], [9.194, 6.796, 14.04], [8.307, 2.369, 15.574], [2.826, 5.36, 12.663], [5.864, 2.807, 12.924], [7.791, 6.869, 15.845], [4.399, 2.808, 11.49], [5.965, 5.651, 17.316], [8.694, 5.243, 17.545], [-0.445, 3.436, 15.514], [7.586, 9.456, 15.764]]}, "run_times": ["melt and quench of 2 cells with the learned potential PET-MAD, 64 runs (164 atoms): 2,049 to 6,253 s each on 4 vCPUs (AMD EPYC, Intel Xeon).", "r²SCAN relaxation in VASP, 128 runs (164 atoms): 1,185 to 4,456 s each on 16 vCPUs (AMD EPYC, Intel Xeon).", "HSE06 single point in VASP, 4 runs (164 atoms): 1,251 to 1,996 s each on 16 vCPUs (AMD EPYC, Intel Xeon)."]}